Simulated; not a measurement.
{"title": "A matched pair for the selective deposition of Ru: Ru(tmm)(CO)₃, with BuPO₃H₂ as the inhibitor, on Ru(0001) and on SiO₂", "precursor": "Ru(tmm)(CO)₃ [tricarbonyl(trimethylenemethane)ruthenium]", "inhibitor": "BuPO₃H₂ [butylphosphonic acid]", "co-reactant": "H₂ [hydrogen]", "series": ["Selective deposition: Ru(tmm)(CO)₃ [tricarbonyl(trimethylenemethane)ruthenium], after BuPO₃H₂ [butylphosphonic acid], on two surfaces. The first is each member in turn, and the second is amorphous SiO₂ with 4.1 OH per nm²", "Selective deposition: each precursor, after BuPO₃H₂ [butylphosphonic acid], on two surfaces. The first is bare Ru(0001), and the second is amorphous SiO₂ with 4.1 OH per nm²", "Selective deposition: Ru(tmm)(CO)₃ [tricarbonyl(trimethylenemethane)ruthenium], after each inhibitor, on two surfaces. The first is bare Ru(0001), and the second is amorphous SiO₂ with 4.1 OH per nm²", "Selective deposition: Ru(tmm)(CO)₃ [tricarbonyl(trimethylenemethane)ruthenium], after BuPO₃H₂ [butylphosphonic acid], on two surfaces. The first is bare Ru(0001), and the second is each member in turn"], "method": "Plane-wave PAW DFT, on periodic slabs. Learned potentials quenched any glass and proposed the poses and paths, and r²SCAN+rVV10 refined the lowest, so it gives the structures, bond lengths and charges. The other functionals' energies are single points on those structures, with hybrids only where the slab has a gap. A lower pose or path may exist, and only a few sorts of first reaction were searched. On a layer those were up to three sorts at what is left of the surface, and one attack on the inhibitor.", "known_errors": "Such calculations failed our test of whether they predict a measured selectivity. A kinetic rule, which we fixed beforehand, turned their energies into a call of growth on one surface, on the other, or with no selectivity. It was right for 22 of 50 published cases (44%), where always saying “no selectivity” is right for 25. Of the 25 selective cases it got 6 and had 3 backwards, and it called 9 of the other 25 selective. Where all the functionals agreed it was right for 19 of 38. On 24 further cases it got 11, as does that same guess. This tests the slabs, the energies and that rule together, and says nothing of any one energy's accuracy. The simpler comparisons of rates that are given here weren't tested themselves, and neither they nor the methods' agreement should be read as a forecast of whether or where a film grows. Each surface is one small, ideal patch, which is taken to stay as it is. A rate is that of the most reactive site that was found, however scarce, so a face with few such sites can seem as reactive as one with many. Steps, grain boundaries, dirt, later reactions, the precursor's decomposition in the gas and the growth of nuclei are left out, so a ratio of first steps' rates isn't a film's selectivity. This method's transition states missed our check against measurements: r²SCAN+rVV10 put 18 of 19, mostly of small molecules on silicon and metals, lower against the gas than experiments do, and was off by 0.38 eV on average (76% of their mean size, or 3.7 decades in a rate at 250 °C), and rev-vdW-DF2 by 0.30 eV (59%). A second check judged r²SCAN+rVV10's mean errors by pass marks that we fixed beforehand. Its measurements are mostly of small molecules, and its desorptions mostly of weakly bound ones, near 200 K. The 55 free-energy barriers to desorption from metals were 22% off, mostly too high, which passes, but is no better than guessing one value for all (rev-vdW-DF2 was 30% off, mostly too low, and misses). Without Au and Ag r²SCAN+rVV10's error is 32%, which would miss. The 31 on bare oxides and graphite were 18% off, which passes (rev-vdW-DF2 was 29% off, and misses). The 20 prefactors of desorption were 1.5 decades off, mostly too high, which only just passes, but is no better than guessing one value for all. The 16 free-energy barriers to a first reaction on metals were 26% off, mostly too low, which misses (rev-vdW-DF2 was 26% off, mostly too low, and misses). The 14 free-energy barriers to a layer's decomposition on metals were 51% off, mostly too high, which misses, and is no better than guessing one value for all (rev-vdW-DF2 was 50% off, and misses). The worst was four times too high, in a perfect layer that left its fragments no free site, and 3 more layers gave no value. The 10 chances that a precursor reacts at a collision were 4.2 decades off, too high in 8, which misses, and is no better than guessing one value for all (rev-vdW-DF2 was 4.0 decades off, too high in 8, and misses). About half of those references are our estimates from the dose that saturates a face, whereas the calculation is for its best site. The 12 chances that H₂ or CH₄ reacts at a collision with a metal were 1.6 decades off, too high in 12, which passes (rev-vdW-DF2 was 1.0 decades off, too high in 10, and passes). The 43 full layers' densities were 27% off, which misses. On metals the outcome was right for 42 of 43 molecules that react on heating, and 18 of 27 that leave whole, which misses. Another 5 of its slowest cases hadn't ended. No rate was checked for a precursor of Mo, Ru or Hf, on a native oxide, or for any precursor on a layer. The SiO₂ slab isn't in its lowest form. The values here count from the slab as it was prepared, unless they say otherwise.", "definitions": "Energies are electronic ones, in eV, with no zero-point term. A binding energy, a top and a reaction energy count from the surface and the molecule apart, and are negative where they lie lower. A reaction's top is its highest saddle, or what stands in for one, and its products may lie higher still. Its barrier is that top above the whole molecule's bound state, as it's given. No barrier was searched between that state and the gas or a path's start, so the desorption barrier is taken as the binding's size. A reaction's values are those of the site where its path was followed, and its product may lie lower at another. A table of the fastest reaction's rates takes each method's own fastest at each temperature. But on a layer each reaction's way in from the gas was followed too, and gives the top where it's the harder step. A layer's loss counts from the intact layer, with any co-reactant apart. It's that of one of the better-held molecules, so a weaker one may go sooner, and the last ones later. A method that has no value for it is given r²SCAN+rVV10's in the fates. Those and the uptakes are a freshly dosed layer's, before any co-reactant. A star marks what is bound to the surface, and ·H a molecule or ligand that has taken up a hydrogen.", "rates": {"about": "Rates are by transition-state theory, from each named method's energies on r²SCAN+rVV10's structures, with a value for each temperature. The spread is the range of the methods' logarithms. rev-vdW-DF2 and optB88-vdW are close kin, so their agreement shows little. Gases are ideal, with their translation, rigid rotation, symmetry number and spin. Calculated vibrations are r²SCAN+rVV10's harmonic ones, of the whole molecule and of the surface's light atoms that it engages. A small imaginary one counts as real, and any under 50 cm⁻¹ is raised to that. Estimated vibrations come from a rule of ours, which turns a gas's rigid motions into soft vibrations and is fitted to calculated ones, so their prefactors are only typical ones. On 919 calculated states, most of them outside that fit, it misses the free energy's thermal part by 12% on average (about 13-fold in a rate at 280 °C), and by far more with bulky ligands, so it's shifted to match a like calculated state where there is one. For a bulky precursor that is bonded or reacting on an insulator's layer, that shift instead comes from fits of ours to how tightly its structure is held, made on about 4,000 calculated states. With each face left out in turn, they miss those states' thermal part by 5% on average (about threefold in a rate at 250 °C). They're less sure in the most crowded states, and at a top that is no saddle. On a conductor's layer the same fits are used, and are less sure, since they were made on insulators. They're corrected there by half of their mean miss on the clean face, for that precursor or else for others. Every site is taken to cover 0.2 nm², to match the calculated one, to ignore its neighbours and to trap each molecule that strikes it while it's empty. Desorption follows from that by detailed balance. “At once” marks a constant over kT/h, about 10¹³ s⁻¹, where this theory fails and no spread is given. A reaction's rate is how fast an unreacted site is converted for good, if that were its only reaction. A product can fall back until its by-product leaves, or until a further step uses it up, which is assumed to take a second. Only the time that a site spends unreacted is counted, so a rate can exceed that step's. A layer's group that leaves as a molecule counts as lost only once it's in the gas. An H atom that splits off an arriving molecule on a metal is assumed not to return. The rate includes the wait for a molecule, so it can't exceed the collisions, and methods that all reach that limit may still differ on the barrier. Tunnelling, other conformers and a weakly bound molecule's free gliding are left out, so the spread isn't the whole error. These are single steps on an ideal face, and not rates of growth.", "celsius": [150, 250, 350], "pressures_Pa": {"precursor": 10, "inhibitor": 100, "co-reactant": 100}}, "surfaces": {"Ru(0001)": {"is": "bare Ru(0001)", "work_function_eV": {"r²SCAN+rVV10": 5.15}}, "SiO₂": {"is": "amorphous SiO₂ with 4.1 OH per nm²", "note": "This is one patch of 1.5 nm² of one glass, whose sites differ from each other and from other patches'. It has strained small rings, and hollows about 5 Å deep.", "its_form_here": "These are the values of another form of the surface, 0.02 eV below the prepared one in r²SCAN+rVV10, to which it relaxed once a molecule was taken off.", "slab's_band_edges_from_the_vacuum_eV": {"r²SCAN+rVV10": {"highest_filled": -7.92, "lowest_empty": -1.73}, "HSE06-D3(BJ)": {"highest_filled": -8.86, "lowest_empty": -1.55}}}}, "precursor_on_the_clean_surfaces": {"Ru(0001)": {"cell": "1.01 nm², 64 atoms before the gas, 3×3 k-points and 540 eV", "doubts": ["Some of these results are doubtful; see the notes after them."], "whole_molecule": {"held_by": "10 bonds between its C and the face's Ru, 3 bonds between its Ru and the face's Ru and 1 bond between its O and the face's Ru", "shortest_distances_Å": {"its C to the face's Ru": 2.0, "its Ru to the face's Ru": 2.66, "its O to the face's Ru": 2.19}, "its_most_stretched_bond": "Ru–C, by 61%", "bader_charge_of_the_bound_molecule_e": -1.39, "binding_energy_eV": {"r²SCAN+rVV10": -4.17, "rev-vdW-DF2": -3.54, "optB88-vdW": -3.2, "spread": "0.97 eV (23%)"}, "vibrations": "calculated", "desorption": {"log10_prefactor_per_second_at_250_C": 18.9, "log10_rate_constant_per_second": {"r²SCAN+rVV10": [-32.3, -22.5, -15.8], "rev-vdW-DF2": [-24.7, -16.3, -10.7], "optB88-vdW": [-20.7, -13.1, -8.0], "spread": [11.6, 9.4, 7.8]}}}, "fastest_reaction_by_r²SCAN+rVV10_at_250_C": {"equation": "Ru(tmm)(CO)₃ → C₇H₅O₃Ru* + H*, by C–H scission", "doubts": ["Its top is the highest structure on the lowest way through all that DFT's search calculated, and may be no true saddle.", "Some of these results are doubtful; see the notes after them."], "sort": "scission of one of its C–H bonds", "lengths_at_its_top_Å": {"C–H, parting": 1.57}, "bader_charge_of_the_gas's_atoms_at_its_end_e": -1.74, "reaction_energy_eV": {"r²SCAN+rVV10": -4.55, "rev-vdW-DF2": -3.88, "optB88-vdW": -3.49, "spread": "1.06 eV (23%)"}, "vibrations": "calculated", "log10_prefactor_per_second_at_250_C": 13.1, "notes_on_the_results": {"doubts": ["An approximate top stands in for its transition state, so its rate is rough."]}}, "other_reactions": [{"equation": "Ru(tmm)(CO)₃ → Ru(tmm)(CO)₂* + CO*", "doubts": ["Some of these results are doubtful; see the notes after them."], "r²SCAN+rVV10": {"reaction_energy_eV": -4.26}, "notes_on_the_results": {"doubts": ["At 250 °C its product mostly falls back.", "Its top has no imaginary vibration among the atoms that were moved, so it's very flat, or needs more of the face to move.", "Its reaction energy is that of a lower form of the product, to which no way was calculated."]}}], "notes_on_the_results": {"doubts": ["The bound molecule has a bond far longer than in the gas (Ru–C, by 61%), so it's only loosely called whole. Its binding, and the barriers that count from it, are those of a molecule that has already opened or partly come apart."]}}, "SiO₂": {"cell": "1.45 nm², 101 atoms before the gas, 1×1 k-points and 540 eV", "whole_molecule": {"held_by": "1 hydrogen bond between its O and the face's H", "shortest_distances_Å": {"its O to the face's H": 2.04}, "bader_charge_of_the_bound_molecule_e": 0.04, "binding_energy_eV": {"r²SCAN+rVV10": -0.86, "rev-vdW-DF2": -0.73, "optB88-vdW": -1.06, "HSE06-D3(BJ)": -0.93, "ωB97M-V": -0.89, "spread": "0.33 eV (38%)"}, "vibrations": "calculated", "desorption": {"log10_prefactor_per_second_at_250_C": 17.6, "log10_rate_constant_per_second": {"r²SCAN+rVV10": [8.8, 10.5, 11.6], "rev-vdW-DF2": [10.3, 11.7, 12.7], "optB88-vdW": [6.3, 8.5, 9.9], "HSE06-D3(BJ)": [7.9, 9.8, 11.0], "ωB97M-V": [8.4, 10.2, 11.4], "spread": [4.0, 3.2, 2.8]}}}, "fastest_reaction_by_r²SCAN+rVV10_at_250_C": {"equation": "O–H* + Ru(tmm)(CO)₃ → O–Ru(CO)₃(tmm·H)*", "doubts": ["Some of these results are doubtful; see the notes after them."], "sort": "addition of the face's O–H to its tmm ligand and its Ru", "lengths_at_its_top_Å": {"O–H, parting": 1.51, "H–C, forming": 1.3, "Ru–O, forming": 3.41}, "bader_charge_of_the_gas's_atoms_at_its_end_e": 0.73, "reaction_energy_eV": {"r²SCAN+rVV10": -1.23, "rev-vdW-DF2": -1.05, "optB88-vdW": -1.39, "HSE06-D3(BJ)": -1.19, "ωB97M-V": -1.33, "spread": "0.34 eV (28%)"}, "vibrations": "calculated", "log10_prefactor_per_second_at_250_C": 12.0, "notes_on_the_results": {"doubts": ["By r²SCAN+rVV10 at 250 °C its product mostly falls back, so its rate rests on the assumed further step, and would be higher if that is quicker.", "Its reaction energy is that of a lower form of the product, to which no way was calculated."]}}, "other_reactions": [{"equation": "Ru(tmm)(CO)₃ → Ru(tmm)(CO)₂* + CO", "doubts": ["Some of these results are doubtful; see the notes after them."], "r²SCAN+rVV10": {"reaction_energy_with_the_by_product_in_the_gas_eV": 0.93}, "notes_on_the_results": {"doubts": ["Its saddle is very loose, or another motion's."]}}]}}, "inhibitor_on_the_clean_surfaces": {"Ru(0001)": {"cell": "1.01 nm², 64 atoms before the gas, 3×3 k-points and 540 eV", "whole_molecule": {"held_by": "1 bond between its O and the face's Ru", "shortest_distances_Å": {"its O to the face's Ru": 2.14}, "bader_charge_of_the_bound_molecule_e": -0.06, "binding_energy_eV": {"r²SCAN+rVV10": -1.78, "rev-vdW-DF2": -1.46, "optB88-vdW": -1.57, "spread": "0.32 eV (18%)"}, "vibrations": "calculated", "desorption": {"log10_prefactor_per_second_at_250_C": 18.9, "log10_rate_constant_per_second": {"r²SCAN+rVV10": [-2.1, 2.0, 4.7], "rev-vdW-DF2": [1.8, 5.1, 7.3], "optB88-vdW": [0.4, 4.0, 6.4], "spread": [3.9, 3.1, 2.6]}}}, "fastest_reaction_by_r²SCAN+rVV10_at_250_C": {"equation": "BuPO₃H₂ → O₂P(OH)Bu* + H*, by O–H scission", "sort": "scission of its O–H bond", "lengths_at_its_top_Å": {"O–H, parting": 1.25}, "bader_charge_of_the_gas's_atoms_at_its_end_e": -0.94, "reaction_energy_eV": {"r²SCAN+rVV10": -2.9, "rev-vdW-DF2": -2.42, "optB88-vdW": -2.52, "spread": "0.48 eV (17%)"}, "vibrations": "calculated", "log10_prefactor_per_second_at_250_C": 12.6}, "other_reactions": [{"equation": "BuPO₃H₂ → C₄H₁₀O₃P* + H*, by C–H scission", "doubts": ["Some of these results are doubtful; see the notes after them."], "r²SCAN+rVV10": {"reaction_energy_eV": -2.25}, "notes_on_the_results": {"doubts": ["On its path the molecule comes near its periodic image, so the values include that contact.", "Its reaction energy is that of a lower form of the product, to which no way was calculated."]}}]}, "SiO₂": {"cell": "1.45 nm², 101 atoms before the gas, 1×1 k-points and 540 eV", "whole_molecule": {"held_by": "2 hydrogen bonds between its O and the face's H and 2 hydrogen bonds between its H and the face's O", "shortest_distances_Å": {"its O to the face's H": 1.61, "its H to the face's O": 1.77}, "bader_charge_of_the_bound_molecule_e": 0.02, "binding_energy_eV": {"r²SCAN+rVV10": -1.62, "rev-vdW-DF2": -1.52, "optB88-vdW": -1.73, "HSE06-D3(BJ)": -1.7, "ωB97M-V": -1.57, "spread": "0.21 eV (13%)"}, "vibrations": "calculated", "desorption": {"log10_prefactor_per_second_at_250_C": 20.7, "log10_rate_constant_per_second": {"r²SCAN+rVV10": [2.3, 5.8, 8.2], "rev-vdW-DF2": [3.5, 6.8, 9.0], "optB88-vdW": [1.0, 4.8, 7.3], "HSE06-D3(BJ)": [1.3, 5.0, 7.5], "ωB97M-V": [2.9, 6.3, 8.6], "spread": [2.5, 2.0, 1.7]}}}, "fastest_reaction_by_r²SCAN+rVV10_at_250_C": {"equation": "OH* + BuPO₃H₂ → O₂P(OH)Bu* + H₂O", "sort": "condensation of its O–H with the face's O–H group", "lengths_at_its_top_Å": {"O–H, parting": 1.57, "Si–O, parting": 2.0, "H–O, forming": 1.0, "Si–O, forming": 1.71}, "reaction_energy_with_the_by_product_in_the_gas_eV": {"r²SCAN+rVV10": -0.85, "rev-vdW-DF2": -0.8, "optB88-vdW": -0.96, "HSE06-D3(BJ)": -0.97, "ωB97M-V": -0.88, "spread": "0.17 eV (20%)"}, "the_same_with_the_product_settled_to_a_lower_form_which_the_rates_do_not_use_eV": {"r²SCAN+rVV10": -1.06, "rev-vdW-DF2": -1.01, "optB88-vdW": -1.19, "HSE06-D3(BJ)": -1.18, "ωB97M-V": -1.04, "spread": "0.18 eV (17%)"}, "desorption_barrier_of_the_by_product_eV": {"r²SCAN+rVV10": 0.46, "rev-vdW-DF2": 0.36, "optB88-vdW": 0.41, "HSE06-D3(BJ)": 0.38, "ωB97M-V": 0.41, "spread": "0.10 eV (22%)"}, "vibrations": "calculated", "log10_prefactor_per_second_at_250_C": 12.1}, "other_reactions": [{"equation": "BuPO₃H₂ → O₂P(OH)Bu* + H*, by O–H scission, opening one of the face's Si–O bonds", "doubts": ["Some of these results are doubtful; see the notes after them."], "r²SCAN+rVV10": {"reaction_energy_eV": -1.45}, "notes_on_the_results": {"doubts": ["At 250 °C its product mostly falls back.", "Its top has no imaginary vibration among the atoms that were moved, so it's very flat, or needs more of the face to move.", "Its reaction energy is that of a lower form of the product, to which no way was calculated."]}}]}}, "inhibitor_layers": {"Ru(0001)": {"form": "a layer of PC₄H₁₀O₃ from BuPO₃H₂, held by O–Ru bonds (BuPO₃H₂ → PC₄H₁₀O₃* + ½ H₂)", "molecules_in_the_cell": 9, "molecules_per_nm2": 5.7, "height_Å": 8.9, "bonds_to_the_face": {"O–Ru": {"for_each_molecule": 2.3, "mean_Å": 2.16}}, "share_of_the_face_hidden_from_above": 1.0, "widest_opening_from_above_Å": 0.0, "widest_opening_with_one_missing_Å": 2.2, "energy_of_adding_the_first_eV": {"r²SCAN+rVV10": -2.27, "rev-vdW-DF2": -1.89, "optB88-vdW": -2.03, "spread": "0.38 eV (17%)"}, "loss_by_heat": {"equation": "2 PC₄H₁₀O₃* → P₂C₈H₁₈O₅* + H₂O*", "doubts": ["An acid's layer on a metal may also decompose by C–H scission, which wasn't searched, and so may go far sooner than this.", "Some of these results are doubtful; see the notes after them."], "vibrations": "calculated and estimated", "notes_on_the_results": {"doubts": ["By r²SCAN+rVV10 at 250 °C its product mostly falls back, so its rate of crossing is an upper limit on its decomposing by this path.", "Bonds other than its own changed too, and the energies include that.", "In 2 PC₄H₁₀O₃* → P₂C₈H₁₈O₅* + H₂O* nothing was followed to the gas. Its products lie where the path ended, which may be far above their lowest places. So the molecule may decompose nearly as fast as it crosses that top."]}}}, "SiO₂": {"form": "a layer of PC₄H₁₀O₃ from BuPO₃H₂, held by O–Si bonds, in place of some of the face's OH (BuPO₃H₂ + OH* → PC₄H₁₀O₃* + H₂O)", "molecules_in_the_cell": 5, "molecules_per_nm2": 3.4, "height_Å": 6.0, "bonds_to_the_face": {"O–Si": {"for_each_molecule": 1.0, "mean_Å": 1.62}}, "hydrogen_bonds": {"the face's O–H to its O": {"for_each_molecule": 0.2, "mean_Å": 1.59}, "its O–H to the face's O": {"for_each_molecule": 0.2, "mean_Å": 1.89}}, "share_of_the_face_hidden_from_above": 0.88, "widest_opening_from_above_Å": 2.2, "widest_opening_with_one_missing_Å": 2.9, "face's_protons_left_in_the_cell": {"O–H": 1}, "energy_of_adding_the_first_eV": {"r²SCAN+rVV10": -1.03, "rev-vdW-DF2": -1.0, "optB88-vdW": -1.17, "HSE06-D3(BJ)": -1.16, "ωB97M-V": -1.01, "spread": "0.17 eV (17%)"}, "loss_by_heat": {"equation": "C₄H₁₀O₃P* + H* → BuPO₃H₂", "doubts": ["Some of these results are doubtful; see the notes after them."], "note": "In r²SCAN+rVV10 its top is crossed far faster than this, and the rate is set by the escape of what leaves.", "reaction_energy_with_the_by_product_in_the_gas_eV": {"r²SCAN+rVV10": 3.76, "rev-vdW-DF2": 3.46, "optB88-vdW": 3.73, "HSE06-D3(BJ)": 3.72, "ωB97M-V": 3.72, "spread": "0.30 eV (8%)"}, "vibrations": "calculated", "notes_on_the_results": {"doubts": ["The layer is crowded, in that its weakest molecule gains 0.4 eV less than a lone one in r²SCAN+rVV10. Any one molecule's loss can relieve that, so a fast loss may only thin the layer.", "At the end of the path of C₄H₁₀O₃P* + H* → BuPO₃H₂, what should leave has given a proton away, and is still bonded to the face's Si. So that state isn't the equation's products, and no energy is given for those on the surface."]}}, "loss_by_H₂": {"equation": "C₄H₁₀O₃P* + H₂ → BuPO₃H₂ + H*", "doubts": ["Some of these results are doubtful; see the notes after them."], "vibrations": "calculated", "notes_on_the_results": {"doubts": ["The layer is crowded, in that its weakest molecule gains 0.4 eV less than a lone one in r²SCAN+rVV10. Any one molecule's loss can relieve that, so a fast loss may only thin the layer."]}}}}, "precursor_on_a_full_layer": {"Ru(0001)": {"cell": "1.57 nm², with 262 atoms in the slab and its layer, 2×2 k-points and a cutoff of 540 eV", "whole_molecule": {"held_by": "no bond or hydrogen bond, going by distances", "shortest_distances_Å": {"its O to an inhibitor's H": 2.52}, "height_of_its_Ru_above_the_undisturbed_layer's_highest_heavy_atom_Å": 2.5, "bader_charge_of_the_bound_molecule_e": -0.01, "binding_energy_eV": {"r²SCAN+rVV10": -0.4, "rev-vdW-DF2": -0.33, "optB88-vdW": -0.53, "spread": "0.20 eV (50%)"}, "vibrations": "estimated", "desorption": {"log10_rate_constant_per_second": {"r²SCAN+rVV10": [12.8, "at once", "at once"], "rev-vdW-DF2": ["at once", "at once", "at once"], "optB88-vdW": [11.3, 12.5, "at once"]}}}, "notes_on_the_results": {"doubts": ["The search met a form of the layer that lies 0.36 eV below the one that it was given, and its energies count from that."]}}, "SiO₂": {"cell": "1.45 nm², with 181 atoms in the slab and its layer, 1×1 k-points and a cutoff of 540 eV", "whole_molecule": {"held_by": "no bond or hydrogen bond, going by distances", "shortest_distances_Å": {"its H to an inhibitor's O": 2.42}, "height_of_its_Ru_above_the_undisturbed_layer's_highest_heavy_atom_Å": -0.8, "bader_charge_of_the_bound_molecule_e": -0.01, "binding_energy_eV": {"r²SCAN+rVV10": -0.77, "rev-vdW-DF2": -0.65, "optB88-vdW": -0.97, "HSE06-D3(BJ)": -0.75, "ωB97M-V": -0.83, "spread": "0.32 eV (42%)"}, "vibrations": "estimated", "desorption": {"log10_prefactor_per_second_at_250_C": 17.6, "log10_rate_constant_per_second": {"r²SCAN+rVV10": [11.0, 12.3, "at once"], "rev-vdW-DF2": [12.4, "at once", "at once"], "optB88-vdW": [8.6, 10.3, 11.5], "HSE06-D3(BJ)": [11.2, 12.5, "at once"], "ωB97M-V": [10.3, 11.7, 12.6], "spread": [3.8, null, null]}}}, "fastest_reaction_by_r²SCAN+rVV10_at_250_C": {"equation": "[C₄H₁₀O₃P]* + Ru(tmm)(CO)₃ → [C₄H₁₀O₃P]Ru(tmm)(CO)₂* + CO, where the inhibitor's group is in square brackets", "doubts": ["Some of these results are doubtful; see the notes after them."], "sort": "an attack at a lone pair of the inhibitor's O", "lengths_at_its_top_Å": {"Ru–C, parting": 2.68, "Ru–O, forming": 2.78}, "reaction_energy_with_the_by_product_in_the_gas_eV": {"r²SCAN+rVV10": 0.86, "rev-vdW-DF2": 1.02, "optB88-vdW": 0.65, "HSE06-D3(BJ)": 0.88, "ωB97M-V": 0.49, "spread": "0.53 eV (62%)"}, "desorption_barrier_of_the_by_product_eV": {"r²SCAN+rVV10": 0.28, "rev-vdW-DF2": 0.23, "optB88-vdW": 0.37, "HSE06-D3(BJ)": 0.29, "ωB97M-V": 0.31, "spread": "0.14 eV (50%)"}, "vibrations": "estimated", "log10_prefactor_per_second_at_250_C": 12.7, "notes_on_the_results": {"doubts": ["Its saddle wasn't followed down to the reactants and the products."]}}}}, "precursor_on_a_layer_with_one_molecule_missing": {"Ru(0001)": {"cell": "1.57 nm², with 244 atoms in the slab and its layer, 2×2 k-points and a cutoff of 540 eV", "whole_molecule": {"held_by": "no bond or hydrogen bond, going by distances", "shortest_distances_Å": {"its C to an inhibitor's H": 2.7}, "height_of_its_Ru_above_the_undisturbed_layer's_highest_heavy_atom_Å": 1.3, "bader_charge_of_the_bound_molecule_e": -0.01, "binding_energy_eV": {"r²SCAN+rVV10": -0.49, "rev-vdW-DF2": -0.36, "optB88-vdW": -0.61, "spread": "0.25 eV (51%)"}, "vibrations": "estimated", "desorption": {"log10_rate_constant_per_second": {"r²SCAN+rVV10": ["at once", "at once", "at once"], "rev-vdW-DF2": ["at once", "at once", "at once"], "optB88-vdW": [11.6, 12.7, "at once"]}}}, "notes_on_the_results": {"doubts": ["The search met a form of the layer that lies 0.59 eV below the one that it was given, and its energies count from that."]}}, "SiO₂": {"cell": "1.45 nm², with 165 atoms in the slab and its layer, 1×1 k-points and a cutoff of 540 eV", "not_searched": ["The products of loss of its CO to the gas didn't keep their bonds as DFT relaxed them."], "whole_molecule": {"held_by": "no bond or hydrogen bond, going by distances", "shortest_distances_Å": {"its O to an inhibitor's H": 2.55}, "height_of_its_Ru_above_the_undisturbed_layer's_highest_heavy_atom_Å": -2.1, "bader_charge_of_the_bound_molecule_e": 0.0, "binding_energy_eV": {"r²SCAN+rVV10": -0.7, "rev-vdW-DF2": -0.6, "optB88-vdW": -0.95, "HSE06-D3(BJ)": -0.71, "ωB97M-V": -0.81, "spread": "0.35 eV (50%)"}, "vibrations": "estimated", "desorption": {"log10_prefactor_per_second_at_250_C": 17.6, "log10_rate_constant_per_second": {"r²SCAN+rVV10": [10.5, 11.9, 12.8], "rev-vdW-DF2": [11.7, 12.9, "at once"], "optB88-vdW": [7.6, 9.5, 10.8], "HSE06-D3(BJ)": [10.4, 11.8, 12.7], "ωB97M-V": [9.2, 10.8, 11.9], "spread": [4.1, 3.4, null]}}}, "fastest_reaction_by_r²SCAN+rVV10_at_250_C": {"equation": "[C₄H₁₀O₃P]* + Ru(tmm)(CO)₃ → [C₄H₁₀O₃P]Ru(tmm)(CO)₂* + CO, where the inhibitor's group is in square brackets", "doubts": ["Some of these results are doubtful; see the notes after them."], "sort": "an attack at a lone pair of the inhibitor's O", "lengths_at_its_top_Å": {"Ru–C, parting": 2.69, "Ru–O, forming": 2.71}, "reaction_energy_with_the_by_product_in_the_gas_eV": {"r²SCAN+rVV10": 0.84, "rev-vdW-DF2": 0.89, "optB88-vdW": 0.55, "HSE06-D3(BJ)": 0.76, "ωB97M-V": 0.49, "spread": "0.40 eV (48%)"}, "desorption_barrier_of_the_by_product_eV": {"r²SCAN+rVV10": 0.23, "rev-vdW-DF2": 0.21, "optB88-vdW": 0.29, "HSE06-D3(BJ)": 0.24, "ωB97M-V": 0.25, "spread": "0.08 eV (35%)"}, "vibrations": "estimated", "log10_prefactor_per_second_at_250_C": 13.1, "notes_on_the_results": {"doubts": ["Its saddle wasn't followed down to the reactants and the products."]}}, "other_reactions": [{"equation": "O–H* + Ru(tmm)(CO)₃ → O–Ru(CO)₃(tmm·H)*", "r²SCAN+rVV10": {"reaction_energy_eV": 0.03}, "notes_on_the_results": {"doubts": ["At 250 °C its product mostly falls back."]}}]}}, "comparison": {"about": "These are calculated steps on ideal slabs, and no forecast of whether or where a film grows, even where the methods agree. A rule that we built on such steps called 22 of 50 published cases of selective deposition rightly (44%), where always saying “no selectivity” gets 25. What follows comes from the same states as the rates above. The precursor's uptake is how often an empty site gains it for at least a second. Where the bound molecule stays that long, every collision is assumed to count, less any that a calculated saddle before that state turns back. Otherwise it's the collisions times the chance of its likeliest reaction that leaves its central atom there. It has a range where a product can fall back or carry that atom off, or where the whole molecule, if it ignored its neighbours, would fill most sites but leaves within a second, as the further step that uses that state up takes a second or no time. Where r²SCAN+rVV10 has a by-product leave within that second, its calculated exit is the further step, and gives no range. By our own criterion the inhibitor stays where a lone molecule takes the layer's form within 100 s at 100 Pa, and then can't return to the gas within a second. A form that loses an H to a metal, or an acidic one to a bare metallic nitride's N or a metal's adsorbed O (whose hop to the metal is assumed), stays instead unless it's over 0.2 eV uphill in free energy, with that H adsorbed or gone as H₂ at 0.1 Pa, and always where we lack the H's energy. The layer is then taken to be complete, unless heat removes one of its molecules, or takes one over the top of a scission on a metal (other than a β hydrogen's), within a second, which may only thin it, and the precursor then has no rate. Nor has it where a form that wouldn't last crosses such a top, or loses one of two fragments other than H, sooner than it returns to the gas. Otherwise, where no form stays the surface is taken to be clean, though a few molecules may still break there, and where only another form does, whose layer wasn't calculated, the precursor has no rate. A layer is full by our own cut-off on what a further molecule gains, and a missing molecule's site is as it was before the inhibitor came. Further bonds, cross-links and reactions of a molecule's leftover ligands are left out, and only a few sorts of loss were searched. A form that has given off a by-product is assumed not to return, though on a hydroxylated oxide it might, by taking a neighbouring OH's proton.", "the_inhibitor's_fate": {"Ru(0001)": {"note": "These leave out a possible way of decomposing, which wasn't searched.", "rev-vdW-DF2": ["stays", "stays", "thins or decomposes"], "optB88-vdW": ["stays", "stays", "thins or decomposes"]}, "SiO₂": {"r²SCAN+rVV10": ["stays", "stays", "stays"], "rev-vdW-DF2": ["stays", "stays", "stays"], "optB88-vdW": ["stays", "stays", "stays"], "HSE06-D3(BJ)": ["stays", "stays", "stays"], "ωB97M-V": ["stays", "stays", "stays"]}}, "log10_of_the_precursor's_uptake_on_Ru(0001)_over_that_on_SiO₂": {"without the inhibitor": {"r²SCAN+rVV10": [7.6, 8.0, "7.0 to 9.6"], "rev-vdW-DF2": [8.5, "7.9 to 9.6", "7.5 to 11.0"], "optB88-vdW": [4.5, "4.7 to 6.4", "4.8 to 8.3"], "spread": [4.0, 3.3, 2.7]}}, "at_250_C": {"the inhibitor": "By r²SCAN+rVV10, on Ru(0001) the inhibitor stays, and on SiO₂ it stays. On Ru(0001) the layer may decompose far sooner than calculated, by a scission that wasn't searched. On Ru(0001) no rate is given for the layer's loss by H₂. The film's own surface is like Ru(0001), so in this model further doses of the inhibitor would fare on the film as they do there.", "without the inhibitor": "By r²SCAN+rVV10, on Ru(0001) the precursor binds by 4.2 eV and stays, and is assumed to be taken up at every collision, which is an upper limit, as any barrier on its way in is left out. On Ru(0001) its bound state already has a bond far longer than in the gas, and so is partly reacted. On SiO₂ the precursor is taken up by reacting (O–H* + Ru(tmm)(CO)₃ → O–Ru(CO)₃(tmm·H)*), at about 10^-4 s⁻¹. Its calculated uptake is at least tenfold faster on Ru(0001) by all 3 methods."}}, "run_times": {"about": "Measured hours of all the calculations that this pair draws on, most of which other records share. A card is a GPU.", "programs": ["dft", "dft", "PET-MAD-S 1.6.0", "dft-python", "simple-dftd3 1.7"], "r²SCAN+rVV10": {"core_hours": 2419.97}, "rev-vdW-DF2": {"core_hours": 312.25}, "optB88-vdW": {"core_hours": 347.61}, "HSE06-D3(BJ)": {"core_hours": 3.78, "card_hours": 0.29}, "ωB97M-V": {"core_hours": 8.09, "card_hours": 0.62}, "searches, and other runs": {"core_hours": 1496.14, "card_hours": 0.37}}}